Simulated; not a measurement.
{"formula": "ScCoGe", "space_group": "P-62m", "property": "relaxed structure and formation energy", "method": {"name": "r²SCAN", "program": "dft", "known_error": "On magnetic metals in our tests, it missed measured formation enthalpies by 0.08 eV per atom and volumes by 2% on average. Its competing phases and elements may have used any of our builds. Put on one zero, their energies agreed within 0.13 meV per atom in nine of ten, but about one magnetic run in fifty ended in another state."}, "notes": ["A learned potential took the relaxation's first steps, and DFT finished it. No distortion of lower symmetry was looked for, except any that an order of spins or orbitals brings, so the crystal may be unstable against one.", "In our tests the cohesive energies of 22 transition metals missed by 0.4 eV per atom on average, and a compound carries its elements' errors in proportion.", "The states at the Fermi level are averaged over about 0.1 eV.", "A label such as Ge1 counts that element's sites, in the structure's order.", "The formation energy is relative to hcp Sc (ferromagnetic in r²SCAN, unlike the real metal; the moments lower that metal by about 40 meV per Sc atom), ferromagnetic fcc Co (lower in r²SCAN than its usual form) and diamond Ge.", "r²SCAN puts the magnetic metals Cr, Fe and Co too low in energy beside many of their compounds, so one that has been made can seem unstable, most of all where that element is among its competing phases. In our tests, the formation energies of CoSb, Co₂P, Zr₂Co, HfCo₂, FeGe, FeSi and Cr₃Si lay about 0.1 to 0.2 eV per atom above measured ones, but those of Pt's alloys with Cr or Fe (CrPt₃, FePt, FePt₃ and Fe₃Pt) lay about as far below.", "r²SCAN can give a metal moments that are too large, or that the real one lacks, and can choose the wrong order."], "caution": "Some of these results are doubtful; see the notes after them.", "values": {"formation_energy_eV_per_atom": -0.665, "energy_above_hull_meV_per_atom": 21, "cohesive_energy_eV_per_atom": 4.88, "band_gap_eV": 0.0, "states_at_fermi_level_per_eV_per_atom": 0.26, "unenhanced_sommerfeld_coefficient_mJ_per_K2_per_mol_of_atoms": 0.62, "density_g_per_cm3": 6.26, "volume_Å3_per_atom": 15.61, "magnetic_order": "ferrimagnetic", "kind_of_order_is_decided_in_this_method": false, "net_moment_μB_per_formula_unit": 0.38, "dimensions_of_bonding": 3, "is_polar": false, "nearest_neighbours_Å": {"Co–Ge": 2.45, "Sc–Ge": 2.72}, "neighbours": {"Sc": "5 Ge (4 at 2.72 and 1 at 2.75 Å), 6 Co (2 at 2.93 and 4 at 3.02 Å) and 4 Sc at 3.45 Å", "Co": "4 Ge (2 at 2.45 and 2 at 2.56 Å), 2 Co at 2.78 Å and 6 Sc (2 at 2.93 and 4 at 3.02 Å)", "Ge1": "6 Co at 2.45 Å and 3 Sc at 2.75 Å", "Ge2": "3 Co at 2.56 Å and 6 Sc at 2.72 Å"}, "shortest_distances_of_other_pairs_Å": {"Ge–Ge": 3.7}, "lowest_mixture_of_other_formulas": [{"formula": "Sc3Co2Ge3", "space_group": "Cmcm", "share_of_atoms": 0.889, "formation_energy_eV_per_atom": -0.726, "structure_is_from": "the Materials Project"}, {"formula": "Co", "share_of_atoms": 0.111}], "energy_above_that_mixture_meV_per_atom": -20}, "structure": {"cell": {"a": 6.617, "c": 3.705}, "sites": [["Sc", "3f", 0.4149, 0, 0], ["Co", "3g", 0.7573, 0, 0.5], ["Ge", "1a", 0, 0, 0], ["Ge", "2d", "1/3", "2/3", 0.5]], "relaxed_in": "r²SCAN", "before_relaxation": {"source": "a calculated one from the Open Quantum Materials Database", "space_group": "P-62m", "cell": {"a": 6.446, "c": 3.83}, "sites": [["Sc", "3f", 0.4235, 0, 0], ["Co", "3g", 0.7649, 0, 0.5], ["Ge", "1a", 0, 0, 0], ["Ge", "2d", "1/3", "2/3", 0.5]]}}, "notes_on_the_results": {"notes": ["The hull is built from a list of measured and predicted phases of these elements, in the same method. Most of those were relaxed by a learned potential and then loosely by DFT, which in a few left the potential's cell as it was. Where a further search of such a phase's structure and magnetic order ended lower and lowers the hull, that result counts.", "The crystal lies 21 meV per atom above another structure of this formula, one from the Materials Project in space group Pnma. That structure has a formation energy of −0.686 eV per atom and 15.4 Å³ per atom, and is listed with 12 atoms in its primitive cell. On its own mesh of k-points, that structure's gap is zero in r²SCAN. The Materials Project or the COD lists a sample in that space group.", "The relaxed crystal is itself among the listed phases, one built by analogy with a form of ScFeGe.", "The magnetic order is undecided, since the lowest states are too close to rank with confidence.", "A non-collinear magnetic order, of which none was calculated, is likely to be lower.", "In its magnetic order, a distortion shifts atoms by up to 0.01 Å, which is averaged out in the structure that is given.", "Its electrons could fill whole bands, but these overlap the next by at least 1.65 eV."]}, "run_times": {"relaxation_and_ground_state": ["The learned potential PET-OMat, first guess at the structure, which DFT may not use (9 atoms): 11 s on 4 vCPUs (AMD EPYC).", "r²SCAN single point, 12 runs: from 9 s (9 atoms, 270 k-points, light settings) to 45 s (9 atoms, 896 k-points, spin-polarised) on 4 vCPUs (AMD EPYC), summing to 4.8 min.", "r²SCAN single point, 10 runs (spin-polarised): from 14 s (18 atoms, 180 k-points, light settings) to 54 s (18 atoms, 336 k-points) on 16 vCPUs, summing to 4.9 min.", "r²SCAN relaxation, 11 runs (spin-polarised): from 14 s (9 atoms, 396 k-points, 4 steps) to 1.7 min (18 atoms, 336 k-points, 4 steps) on 16 vCPUs (AMD EPYC), summing to 7.2 min.", "r²SCAN single point with band energies (9 atoms, 704 k-points, bands at 264 k-points, spin-polarised): 37 s on 16 vCPUs (AMD EPYC).", "Together these used 3.7 vCPU-hours."]}}